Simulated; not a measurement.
{"formula": "Ag4CdGe2S7", "space_group": "Cc", "property": "spin–orbit splittings at the band edges", "method": {"name": "r²SCAN with spin–orbit coupling", "program": "dft", "known_error": "In our tests on 11 semiconductors with no atom heavier than tellurium, r²SCAN's split-off energies were typically 5% under the measured ones (in Carrier and Wei, arXiv:cond-mat/0403409), while its gaps are usually too narrow, and its spin splittings have had only one test against measurement (Sakano et al., arXiv:1205.3005)."}, "notes": ["The bands, and so the gap, were made self-consistent with spin–orbit coupling, with no atom moved.", "Coordinates of k are in the reciprocal axes of the conventional cell.", "The remaining notes are on the crystal's structure and ground state.", "r²SCAN puts Cu's and Ag's filled d levels too high, so such a compound's gap is typically 0.6 to 1.1 eV too narrow, and can close."], "structure": {"cell": {"a": 17.572, "b": 6.835, "c": 10.584, "beta": 93.32}, "sites": [["Ag", "4a", 0, 0.118, 0], ["Ag", "4a", 0.0673, 0.2994, 0.3559], ["Ag", "4a", 0.2172, 0.3154, 0.075], ["Ag", "4a", 0.2752, 0.1696, 0.4548], ["Cd", "4a", 0.4269, 0.1694, 0.1663], ["Ge", "4a", 0.1375, 0.1798, 0.7113], ["Ge", "4a", 0.3484, 0.3284, 0.7854], ["S", "4a", 0.0455, 0.3249, 0.8144], ["S", "4a", 0.1092, 0.1254, 0.1665], ["S", "4a", 0.1634, 0.3412, 0.5412], ["S", "4a", 0.2438, 0.1728, 0.8575], ["S", "4a", 0.3178, 0.3588, 0.2559], ["S", "4a", 0.3892, 0.1855, 0.6134], ["S", "4a", 0.4391, 0.2927, 0.9386]], "relaxed_in": "r²SCAN", "starting_structure": "a calculated one from the Materials Project"}, "values": {"r²SCAN_gap_without_the_coupling_eV": 1.14, "r²SCAN_gap_with_the_coupling_eV": 1.13, "valence_top_at": "near k = (0.01, 0.55, 0)", "conduction_bottom_at": "Γ", "valence_spin_splitting_meV": 4, "conduction_spin_splitting_meV": 0, "conduction_spin_splitting_coefficient_α_eV_Å": "under 0.05"}, "ground_state": {"method": "r²SCAN", "program": "dft", "energy_above_hull_meV_per_atom": 2, "magnetic_order": "none"}, "notes_on_the_results": {"notes": ["Without the coupling, neither edge is a threefold level that lies clear of the other bands, so no split-off energy is given.", "Spins at the valence edge: the band's two branches lie 3.9 meV apart. The edge lies 0.182 Å⁻¹ from the zone-boundary point k = (0.5, 0.5, 0), where time reversal makes them meet, and 15 meV higher than the band there. That is more than the splitting, so the edge has been moved by something else, and no Rashba coefficient describes it. Close to that point the band's branches part by 2αk, with α of 0.06 eV Å roughly along [1 −3 1] and next to nothing across it, which doesn't count as the edge's.", "Spins at the conduction edge: the band's two branches lie within 1 meV of each other. Near Γ they have no splitting that is linear in k, or one with a coefficient under 0.05 eV Å."]}, "run_times": {"this_property": ["r²SCAN+SOC single point with band energies (28 atoms, 24 k-points, with a search for the band edges): 38 min on 16 vCPUs (AMD EPYC)."]}}